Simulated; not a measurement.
{"formula": "BaPtOsO6", "space_group": "P312", "property": "magnetic ground state among collinear orders", "method": {"name": "r²SCAN", "program": "dft", "known_error": "On oxides and halides that come out as metals without a U in our tests, it told rightly whether a magnet has a net moment or is an antiferromagnet in 25 of 44, and gave moments to 32 of 38 that have no magnetic order. Its competing phases and elements may have used any of our builds. Put on one zero, their energies agreed within 0.13 meV per atom in nine of ten, but about one magnetic run in fifty ended in another state."}, "notes": ["The moments are spins alone, and a site's is that within a sphere whose radius is about 0.4 of its atom's shortest bond. That holds only a third to three quarters of a 4d or 5d ion's spin.", "The values with spin–orbit coupling rest on a further run, with no atom moved and the spins started along c. All the others leave it out.", "The polarisation is averaged over about 0.1 eV.", "Without a U, r²SCAN can turn an insulating oxide or halide with moments into a metal.", "The magnetic orders were compared without spin–orbit coupling, which is strong on Os, and can change which is lowest.", "r²SCAN can give a metal moments that are too large, or that the real one lacks, and can choose the wrong order."], "caution": "Some of these results are doubtful; see the notes after them.", "values": {"magnetic_order": "ferromagnetic", "kind_of_order_is_decided_in_this_method": false, "net_moment_μB_per_formula_unit": 2.0, "magnetisation_T": 0.17, "site_moments_μB": {"Os": 0.85, "O": [0.13, 0.09, 0.04]}, "spin_polarisation_at_fermi_level_percent": 100, "whole_band_gap_of_the_insulating_spin_eV": 1.31, "with_spin_orbit": {"sizes_of_spin_moments_μB": {"Os": 0.79}, "net_spin_moment_μB_per_formula_unit": 1.88}, "without_it_on_the_same_k_points": {"sizes_of_spin_moments_μB": {"Os": 0.85}, "net_spin_moment_μB_per_formula_unit": 2.0}, "list_of_orders_from_another_structure_or_filling": [{"order": "parallel spins", "energy_meV_per_magnetic_atom": 0}, {"order": "spins opposed in none of the Os–Os pairs at 5.28 Å and all at 5.66 Å", "energy_meV_per_magnetic_atom": 2.5}, {"order": "spins opposed in all of the Os–Os pairs at 5.28 Å and all at 5.66 Å", "energy_meV_per_magnetic_atom": 7.2}, {"order": "spins opposed in all of the Os–Os pairs at 5.28 Å and none at 5.66 Å", "energy_meV_per_magnetic_atom": 8.5}]}, "structure": {"cell": {"a": 5.296, "c": 5.659}, "sites": [["Ba", "1a", 0, 0, 0], ["Pt", "1d", "1/3", "2/3", 0.5], ["Os", "1f", "2/3", "1/3", 0.5], ["O", "6l", 0.3863, 0.0104, 0.3117]], "relaxed_in": "r²SCAN", "starting_structure": "a calculated one from the Alexandria database"}, "ground_state": {"method": "r²SCAN", "program": "dft", "energy_above_hull_meV_per_atom": 29}, "notes_on_the_results": {"notes": ["By their coarse meshes of k-points, the list's energies can be several meV off.", "The runs in the list of orders had another structure, spin state or filling of the orbitals than the ground state, so their energies don't measure the coupling of its spins.", "The magnetic order is undecided, since the lowest states are too close to rank with confidence. One of them has opposed spins and no net moment, and the values are for another.", "This is the lowest state found from 21 collinear starts. The list's distances and energies, per Os, are from rougher runs with fewer k-points, on one structure close to the final one. With the two compared states relaxed and with the full k-points, the best other state lies 2.7 meV per Os higher. The list leaves out further states, from +9.0 up.", "Parallel spins gain 21 meV per Os on leaving the crystal's symmetry, under which the electrons share a degenerate level's orbitals equally. That comes from filling some of those orbitals rather than others, together with the distortion, and mostly from the filling if the atoms hardly move.", "A distortion to a lower symmetry strains the crystal by up to 1.3% and shifts atoms by up to 0.04 Å, which is averaged out in the structure that is given. Before that averaging, Os has 6 O (2 at 1.90, 2 at 1.94 and 2 at 1.95 Å).", "It is a half-metal, with its gap in the minority spin."]}}